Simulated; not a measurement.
{"formula": "Ba2CuIn4Ga3", "space_group": "P-4m2", "property": "orbital make-up of the electronic states", "method": {"name": "r²SCAN, with Löwdin's projections of the states", "program": "our DFT code", "known_error": "In our tests on 61 crystals, our DFT code and VASP agreed within 0.05 eV on a centre and 1 point on a share nine times in ten, but another choice of orbitals often changes a share by 10 to 60% of itself, and typically moves a centre by 0.1 eV, or by 0.3 for an early metal's d and 0.7 for a metal's p."}, "notes": ["Our DFT code projects the states on free atoms' orbitals, made orthogonal by Löwdin's method, and our own script averages over energy, so counts and shares are approximate.", "A shell's centre is the mean energy of the middle 80% of its filled states, over all its element's atoms, and its marks are the means around their 10% and 90% points. Its count includes its share of the bonds, so a formally empty shell has one too.", "Energies are from the Fermi level, and states are counted down to −12 eV, or −17 for Ba 5p, In 5s, In 5p, Ga 4s and Ga 4p. A shell may have gaps between its marks, so its centre is a mean and needn't be a level. Weight in a distant band can pull a mark far out, and the centre too.", "Densities of states are of both spins, and are converged to about 5%, except beside narrow peaks and in dips. Those at the Fermi level are averaged over about 0.1 eV, so beside a steep edge they take in its tail.", "The rest of the states lies in shells that aren't named, such as most elements' outer s, or in no orbital, as between the atoms. Most metals' empty p shells aren't projected on, so their neighbours' counts and shares take in part of that weight.", "The empty d shell of Ba is projected on for the shares, and not for the counts.", "The d shell of Ba is wide enough to take in part of the neighbours' states, so its weight at the Fermi level can be too high.", "These states are calculated without spin–orbit coupling, which would split Ba 5p and In 5p."], "structure": {"cell": {"a": 4.732, "c": 11.426}, "sites": [["Ba", "2g", 0, 0.5, 0.243], ["Cu", "1a", 0, 0, 0], ["In", "1c", 0.5, 0.5, 0.5], ["In", "1d", 0, 0, 0.5], ["In", "2g", 0, 0.5, 0.8811], ["Ga", "1b", 0.5, 0.5, 0], ["Ga", "2g", 0, 0.5, 0.6395]], "relaxed_in": "r²SCAN", "starting_structure": "a calculated one from the Alexandria database"}, "values": {"filled_shells": {"Ba 5p": {"electrons_per_atom": 5.9, "centre_eV": -13.78, "lower_mark_eV": -13.9, "upper_mark_eV": -13.1}, "Cu 3d": {"electrons_per_atom": 9.8, "centre_eV": -2.7, "lower_mark_eV": -3.1, "upper_mark_eV": -2.2}, "In 5s": {"electrons_per_atom": 1.1, "centre_eV": -5.66, "lower_mark_eV": -8.6, "upper_mark_eV": -1.9}, "In 5p": {"electrons_per_atom": 2.3, "centre_eV": -2.9, "lower_mark_eV": -8.1, "upper_mark_eV": -0.5}, "Ga 4s": {"electrons_per_atom": 1.2, "centre_eV": -6.33, "lower_mark_eV": -8.8, "upper_mark_eV": -2.5}, "Ga 4p": {"electrons_per_atom": 2.4, "centre_eV": -2.8, "lower_mark_eV": -7.5, "upper_mark_eV": -0.6}}, "states_at_the_fermi_level_per_eV_per_atom": 0.31, "mean_states_per_eV_per_atom_in_ranges_from_the_fermi_level": {"−1.5 to 0 eV": 0.45, "−0.3 to 0 eV": 0.4, "0 to 0.3 eV": 0.35, "0 to 1.5 eV": 0.35}, "shares_at_the_fermi_level_percent": {"In 5p": 37, "Ga 4p": 23, "Ba 5d": 22, "In 5s": 6, "Cu 3d": 3, "Ga 4s": 3, "the rest": 6}, "states_at_the_fermi_level_per_eV_per_atom_of_its_element": {"Ba 5d": 0.34, "Cu 3d": 0.1, "In 5s": 0.05, "In 5p": 0.29, "Ga 4s": 0.027, "Ga 4p": 0.24}}, "ground_state": {"method": "r²SCAN", "program": "our DFT code", "energy_above_hull_meV_per_atom": 57, "magnetic_order": "none"}, "notes_on_the_results": {"notes": ["Within 1.5 eV of the Fermi level the density of states, per eV and atom and averaged over about 0.1 eV, is highest (0.63) at the lower end of that range. Within 1.5 eV of the Fermi level it is lowest (0.17) at +0.65 eV."]}, "run_times": {"this_property": ["Our DFT code, r²SCAN single point with density of states, 2 runs (10 atoms, 192 k-points, 1,176-point k-mesh for the density of states): 38 to 55 s each on 16 vCPUs (AMD EPYC).", "Of these, the runs added for the analysis of the shells (methods run: r²SCAN) used 15 vCPU-minutes.", "Of these, the runs added for the analysis of the Fermi level (methods run: r²SCAN) used 10 vCPU-minutes.", "A calculation may also rest on runs that weren't added for it."]}}